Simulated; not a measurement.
{"formula": "Ca2CuAu7", "space_group": "P-4m2", "property": "plasma frequency and Fermi velocity", "method": {"name": "r²SCAN", "program": "The DFT code and BoltzTraP2 26.3.1", "known_error": "In our tests on 28 metals, its plasma frequencies missed the measured ones by 13% in the median and were mostly too high, most of all in the magnets Fe and FeSn, at 1.7 and 2.6 times the measured."}, "notes": ["BoltzTraP2 interpolated the bands from 270 irreducible k-points. The sums over the Fermi surface are at 300 K, without spin–orbit coupling. The plasma frequency is Drude's, unscreened. All electrons are taken to have one mean free path λ, which isn't calculated. Correlations that make electrons heavier are left out."], "values": {"plasma_frequency_eV": 4.77, "rms_fermi_velocity_1e5_m_per_s": 6.53, "resistivity_times_mean_free_path_1e-16_ohm_m2": 16.4, "lowest_plasma_frequency_eV": 4.22, "highest_plasma_frequency_eV": 5.72, "resistivity_times_mean_free_path_along_best_axis_1e-16_ohm_m2": 10.6, "resistivity_times_mean_free_path_along_worst_axis_1e-16_ohm_m2": 22.7}, "structure": {"cell": {"a": 3.932, "c": 13.272}, "sites": [["Ca", "2g", 0, 0.5, 0.2452], ["Cu", "1a", 0, 0, 0], ["Au", "1b", 0.5, 0.5, 0], ["Au", "1c", 0.5, 0.5, 0.5], ["Au", "1d", 0, 0, 0.5], ["Au", "2g", 0, 0.5, 0.6546], ["Au", "2g", 0, 0.5, 0.8567]], "relaxed_in": "r²SCAN", "starting_structure": "a calculated one from the Alexandria database"}, "ground_state": {"method": "r²SCAN", "program": "dft", "energy_above_hull_meV_per_atom": 79, "magnetic_order": "none"}, "notes_on_the_results": {"notes": ["The plasma frequency is 4.22 eV in the ab plane and 5.72 along c, with a root mean square of 4.77. On their own k-mesh, these sums have 0.42 states per eV and atom at the Fermi level.", "The resistivity times λ is 22.7 × 10⁻¹⁶ Ω m² in the ab plane and 10.6 along c, with a harmonic mean of 16.4."]}, "run_times": {"this_property": ["r²SCAN single point with band energies (10 atoms, 196 k-points, bands at 56 k-points): 52 s on 4 vCPUs (Intel Xeon).", "r²SCAN single point with band energies, 4 runs (10 atoms, 196 k-points): from 23 s (bands at 112 k-points) to 30 s (bands at 270 k-points) on 16 vCPUs, summing to 1.8 min.", "BoltzTraP2, band interpolation and Boltzmann transport, 3 runs (10 atoms, 8 bands): from 13 s (112 irreducible k-points) to 15 s (270 irreducible k-points) on 4 vCPUs (AMD EPYC), summing to 42 s.", "Together these used 36 vCPU-minutes."]}}